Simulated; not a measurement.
{"formula": "BaMg2Au2", "space_group": "I4/mmm", "property": "electron–phonon coupling and superconductivity", "method": {"name": "Harmonic phonons and their coupling to the electrons by linear response in r²SCAN, without spin–orbit coupling, and then the isotropic Eliashberg equations, with an assumed μ* of 0.13, the conventional value (arXiv:cond-mat/9604124), which we take at the phonons' root mean square energy", "program": "dft", "known_error": "In our tests on 39 superconductors it gave 0.3 to 5.5 times the measured transition temperature, and typically 1.3 times, on 20 its λ was typically 1.5 times the value inferred from experiment, and a few metals that hardly superconduct, or don't, got transitions of up to 12 K."}, "notes": ["The mesh of phonons stands for a supercell 11 Å wide. The electrons' smearing of 0.4 eV, with which the phonons were calculated, can hide a weak charge-density wave. For the sums over the Fermi surface, the phonons and their coupling were interpolated onto a much denser mesh.", "Spin–orbit coupling is left out, which may matter with Au.", "A transition temperature of zero means that none was found down to 0.1 K."], "caution": "Some of these results are doubtful; see the notes after them.", "values": {"electron_phonon_coupling_lambda": 0.28, "lambda_by_the_element_that_moves": {"Ba": 0.06, "Mg": 0.07, "Au": 0.16}, "three_lowest_branches_share_of_lambda_percent": 40, "most_strongly_coupled_share_of_the_zone_that_gives_half_of_lambda_percent": 42, "superconducting_temperature_K": 0.0, "superconducting_temperature_at_other_mu_star_K": {"0.10": 0, "0.16": 0}, "superconducting_temperature_anisotropic_K": 0.0, "sommerfeld_coefficient_with_phonon_enhancement_mJ_per_K2_per_mol_of_formula_units": 6.2, "states_of_both_spins_at_fermi_level_per_eV_per_atom": 0.41, "plasma_energy_eV": 4.7, "root_mean_square_fermi_speed_1e6_m_per_s": 0.72, "coupling_weighted_logarithmic_mean_phonon_energy_meV": 9.0, "coupling_weighted_root_mean_square_phonon_energy_meV": 14, "lambda_times_mean_square_phonon_energy_meV2": 57, "phonon_energy_below_which_half_of_lambda_lies_meV": 8.0, "highest_phonon_energy_meV": 33}, "structure": {"cell": {"a": 4.463, "c": 12.674}, "sites": [["Ba", "2a", 0, 0, 0], ["Mg", "4d", 0, 0.5, 0.25], ["Au", "4e", 0, 0, 0.3797]], "relaxed_in": "r²SCAN", "starting_structure": "a calculated one from the Open Quantum Materials Database"}, "ground_state": {"method": "r²SCAN", "program": "dft", "energy_above_hull_meV_per_atom": 0, "magnetic_order": "none"}, "notes_on_the_results": {"notes": ["With an eighth of the points on the mesh for the Fermi surface, λ comes out within 1%. The full mesh's density of states is within 3% of the converged one. The phonons' own mesh wasn't refined. The phonons were calculated directly at none of the wavevectors that would double the primitive cell, so an instability there could be missed."]}, "run_times": {"this_property": ["r²SCAN single point, 2 runs (5 atoms): 4 s (75 k-points) and 9 s (800 k-points) on 4 vCPUs (Intel Xeon).", "r²SCAN relaxation (5 atoms, 288 k-points, 2 steps): 7 s on 4 vCPUs (Intel Xeon).", "r²SCAN DFPT electron–phonon coupling with its ground state, Boltzmann resistivity and Eliashberg equations (5 atoms, 243 k-points, 9-point q-mesh, 4,608-point fine k- and q-mesh): 59 min on 16 vCPUs (Intel Xeon).", "Together these used 16 vCPU-hours."]}}